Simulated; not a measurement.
{"formula": "Fe4OF7", "space_group": "Cmc2_1", "property": "orbital make-up of the electronic states", "method": {"name": "r²SCAN+U (U = 2.5 eV on Fe), with Löwdin's projections of the states", "program": "our DFT code", "known_error": "In our tests on eleven compounds of Cr to Ni, VASP's U, which acts on other orbitals than our DFT code's, gave the d states 1 to 9 points more of the valence edge, in one made the lowest empty state another band's, and moved the d states' centre up by up to 0.4 eV and the anion's p down by up to 0.6 in the five where those were compared, while another choice of orbitals often changes a share by 10 to 60% of itself."}, "notes": ["Our DFT code projects the states on free atoms' orbitals, made orthogonal by Löwdin's method, and our own script averages over energy, so counts and shares are approximate.", "A shell's centre is the mean energy of the middle 80% of its filled states, over all its element's atoms, and its marks are the means around their 10% and 90% points. Its count includes its share of the bonds, so a formally empty shell has one too.", "What a shell has below the lowest energy that is counted, as in the 2s bands of N, O and F, is left out, so its count can be short.", "Energies are from the valence-band top, and states are counted down to −12 eV. A shell may have gaps between its marks, so its centre is a mean and needn't be a level. Weight in a distant band can pull a mark far out, and the centre too.", "The U lowers the filled states of the shell that it acts on and raises the empty ones, so these figures depend on its size.", "The shares of the highest filled and the lowest empty state are means over any states that are degenerate with them. Those within 0.3 eV can differ, since a flatter band nearby can outweigh that state.", "The rest of the states lies in shells that aren't named, such as most elements' outer s, or in no orbital, as between the atoms. Most metals' empty p shells aren't projected on, so their neighbours' counts and shares take in part of that weight.", "The remaining notes are on the crystal's structure and ground state.", "In our tests on five chlorides and bromides, the gap in r²SCAN with a U was up to 1.5 eV too narrow. We have tested no fluoride, whose gap may be several eV too narrow.", "r²SCAN+U can choose the wrong magnetic order, or give one to a crystal that really has none."], "caution": "The crystal's structure or ground state is in some doubt; see the notes after the results.", "values": {"filled_shells": {"Fe 3d": {"electrons_per_atom": 6.0, "centre_eV": -4.18, "lower_mark_eV": -8.1, "upper_mark_eV": -0.8}, "O 2p": {"electrons_per_atom": 5.2, "centre_eV": -3.61, "lower_mark_eV": -6.6, "upper_mark_eV": -1.8}, "F 2p": {"electrons_per_atom": 5.7, "centre_eV": -5.63, "lower_mark_eV": -7.4, "upper_mark_eV": -3.7}}, "shares_within_0.3_eV_of_the_valence_band_top_percent": {"Fe 3d": 94, "F 2p": 5}, "shares_within_0.3_eV_of_the_conduction_band_bottom_percent": {"Fe 3d": 89, "O 2p": 6, "F 2p": 3, "the rest": 1}, "shares_of_the_highest_filled_state_percent": {"Fe 3d": 91, "F 2p": 8}, "shares_of_the_lowest_empty_state_percent": {"Fe 3d": 97, "F 2p": 3, "the rest": 1}, "other_spins_edge_below_the_valence_band_top_eV": 0.38, "other_spins_edge_above_the_conduction_band_bottom_eV": 1.76, "top_and_bottom_have_opposite_spins": true}, "structure": {"cell": {"a": 6.366, "b": 13.744, "c": 6.589}, "sites": [["Fe", "4a", 0, 0.1251, 0], ["Fe", "4a", 0, 0.3736, 0.4618], ["Fe", "8b", 0.2383, 0.1246, 0.4605], ["O", "4a", 0, 0.1279, 0.2767], ["F", "4a", 0, 0.1259, 0.6917], ["F", "4a", 0, 0.3774, 0.1559], ["F", "4a", 0, 0.3779, 0.7622], ["F", "8b", 0.2357, 0.2209, 0.9696], ["F", "8b", 0.2386, 0.0305, 0.9707]], "relaxed_in": "r²SCAN+U (U = 2.5 eV on Fe)", "starting_structure": "a calculated one from the Alexandria database"}, "ground_state": {"method": "r²SCAN+U", "program": "our DFT code", "energy_above_hull_meV_per_atom": 29, "magnetic_order": "ferrimagnetic"}, "notes_on_the_results": {"notes": ["The remaining notes are on the crystal's structure and ground state.", "The electrons with a U may settle in several states, and this is the lowest that a search found in this cell."]}, "run_times": {"this_property": ["Our DFT code, r²SCAN+U single point with density of states (24 atoms, 100 k-points, 900-point k-mesh for the density of states, spin-polarised): 3.2 min on 16 vCPUs (AMD EPYC)."]}}